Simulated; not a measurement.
{"formula": "TaRuSe4", "space_group": "Pmn2_1", "property": "band gap", "method": {"name": "HSE06, without phonons or spin–orbit coupling", "program": "dft", "known_error": "In our tests HSE06 left no gap in two magnets that are measured to have one of about 1 eV or more."}, "notes": ["The calculation keeps the crystal's symmetry, so it could miss a gap that needs orbitals or charges to order, or atoms to pair.", "Spin–orbit coupling, which is left out, can open a gap in a partly filled 4d or 5d shell.", "An atomic sphere holds only a third to three quarters of a 4d or 5d ion's spin.", "The remaining notes are on the crystal's structure and ground state.", "The magnetic orders were compared without spin–orbit coupling, which is strong on Ru, and can change which is lowest.", "r²SCAN+rVV10 can give a metal moments that are too large, or that the real one lacks, and can choose the wrong order."], "caution": "The crystal's structure or ground state is in some doubt; see the notes after the results.", "structure": {"cell": {"a": 3.462, "b": 11.839, "c": 12.611}, "sites": [["Ru", "2a", 0, 0.0384, 0], ["Ru", "2a", 0, 0.2494, 0.4892], ["Ta", "2a", 0, 0.5517, 0.9972], ["Ta", "2a", 0, 0.7623, 0.4937], ["Se", "2a", 0, 0.0637, 0.3899], ["Se", "2a", 0, 0.184, 0.8546], ["Se", "2a", 0, 0.3504, 0.1074], ["Se", "2a", 0, 0.3939, 0.6361], ["Se", "2a", 0, 0.5609, 0.3848], ["Se", "2a", 0, 0.6951, 0.8541], ["Se", "2a", 0, 0.8529, 0.0991], ["Se", "2a", 0, 0.9072, 0.6354]], "relaxed_in": "r²SCAN+rVV10", "starting_structure": "a guess, made by putting other elements into another crystal's structure, and relaxing or resizing it with learned potentials"}, "values": {"band_gap_eV": 0.0, "sizes_of_the_largest_moments_within_atomic_spheres_μB": {"Ru": 0.64}}, "ground_state": {"method": "r²SCAN+rVV10", "program": "dft", "energy_above_hull_meV_per_atom": 27, "band_gap_eV": 0.0, "band_gap_with_spin_orbit_eV": 0.0, "magnetic_order": "ferrimagnetic", "kind_of_order_is_decided_in_this_method": false}, "notes_on_the_results": {"notes": ["The valence and conduction bands overlap, by at least 0.04 eV.", "Neither spin has a gap at the Fermi level in HSE06.", "The remaining notes are on the crystal's structure and ground state.", "The magnetic order is undecided, since the lowest states are too close to rank with confidence. Its opposed Ru moments are equal, as in an antiferromagnet, and it counts as ferrimagnetic only because no symmetry relates their sites.", "Spin–orbit coupling takes the ground state's density of states at the Fermi level from 0.23 to 0.15 per eV per atom."]}, "run_times": {"this_property": ["HSE06 single point with band energies, 2 runs (24 atoms, 32 k-points, bands at 8 k-points, spin-polarised): 3.4 to 4.1 min each on 32 vCPUs (AMD EPYC).", "PBEsol+U single point, 6 runs (24 atoms, 6 k-points, spin-polarised): 13 to 24 s each on 4 vCPUs (AMD EPYC), summing to 1.8 min.", "PBEsol+U search for the lowest filling of the orbitals (24 atoms, 6 k-points, spin-polarised, light settings): 87 s on 4 vCPUs (AMD EPYC).", "Together these used 4.2 vCPU-hours."]}}